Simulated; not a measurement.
{"formula": "BaZnBi2", "space_group": "I4/mmm", "property": "Seebeck coefficient against doping and temperature", "of": {"carriers": "holes"}, "method": {"name": "Boltzmann equation at a constant relaxation time, on HSE06's bands with spin–orbit coupling, as our own script fitted them to its levels and r²SCAN's", "program": "The DFT code and BoltzTraP2 26.3.1", "known_error": "In our tests on five undoped semimetals at 300 K, it had the wrong sign in two, and missed the measured coefficients by 8 to 79 μV/K, while it gave another, Fe₂VAl, a false gap of about 1 eV. In later tests with the DFT code on ScAs and WSi₂, whose bands overlap by over 1 eV, it had the right signs, and missed their small coefficients by up to 7 μV/K. Our only test on a doped crystal whose bands overlap by over 0.1 eV in r²SCAN was Cu₃SbSe₄, which is really a semiconductor, and there it missed measured coefficients by up to 370 μV/K."}, "notes": ["BoltzTraP2 interpolated the bands from 598 k-points that symmetry leaves distinct, and misses further points near the edges by about 7 meV.", "Each mass is that of one parabolic band with as many holes and the same conductivity or Seebeck coefficient. Those are of the holes alone, and count the undoped crystal's own among them.", "While one sign of carrier conducts, the coefficient depends on how the relaxation time changes with energy, and not on its length. The second set of values has scattering in proportion to the density of states, which in doped crystals missed measurements by more, nearly always falling short, and sometimes had the wrong sign. Among undoped semimetals it had the measured sign in CoSi, NbP, NbAs, TaAs and ScAs, but on r²SCAN's bands not in Fe₂VAl.", "Doping only moves the Fermi level in the static crystal's bands, which is crude at 10²¹ per cm³. Phonon drag and polarons are left out, and whether the crystal can be so doped or so heated isn't calculated."], "caution": "Some of these results are doubtful; see the notes after them.", "structure": {"cell": {"a": 4.608, "c": 23.812}, "sites": [["Ba", "4e", 0, 0, 0.1196], ["Zn", "4d", 0, 0.5, 0.25], ["Bi", "4c", 0, 0.5, 0], ["Bi", "4e", 0, 0, 0.3197]], "relaxed_in": "r²SCAN+rVV10", "starting_structure": "a calculated one from the Materials Project"}, "values": {"net_doping_per_cm3": [1e+18, 1e+19, 1e+20, 1e+21], "seebeck_coefficient_microvolt_per_K": {"300 K": [38, 38, 38, 19], "600 K": [17, 18, 30, 37], "900 K": [-5, -4, 6, 39]}, "seebeck_coefficient_with_scattering_by_density_of_states_microvolt_per_K": {"300 K": [41, 41, 43, -16], "600 K": [25, 26, 29, -8], "900 K": [-6, -5, 0, 2]}, "seebeck_coefficient_by_axis_microvolt_per_K": {"a": {"300 K": [43, 43, 42, 18], "600 K": [20, 21, 32, 36], "900 K": [-4, -3, 7, 40]}, "c": {"300 K": [-58, -60, -73, 53], "600 K": [-50, -50, -51, 50], "900 K": [-22, -22, -21, 26]}}, "conductivity_over_relaxation_time_1e18_per_ohm_m_s": {"300 K": [77, 78, 87, 170], "600 K": [94, 94, 98, 160], "900 K": [120, 120, 120, 160]}, "conductivity_over_relaxation_time_by_axis_1e18_per_ohm_m_s": {"a": {"300 K": [110, 110, 130, 250], "600 K": [140, 140, 140, 240], "900 K": [170, 170, 170, 230]}, "c": {"300 K": [11, 11, 9.0, 11], "600 K": [11, 11, 9.9, 10], "900 K": [11, 11, 11, 11]}}, "undoped_seebeck_coefficient_microvolt_per_K": {"300 K": 38, "600 K": 17, "900 K": -5}, "undoped_seebeck_coefficient_with_scattering_by_density_of_states_microvolt_per_K": {"300 K": 41, "600 K": 25, "900 K": -6}, "undoped_seebeck_coefficient_by_axis_microvolt_per_K": {"a": {"300 K": 43, "600 K": 19, "900 K": -5}, "c": {"300 K": -58, "600 K": -50, "900 K": -22}}, "undoped_conductivity_over_relaxation_time_1e18_per_ohm_m_s": {"300 K": 77, "600 K": 94, "900 K": 120}, "undoped_conductivity_over_relaxation_time_by_axis_1e18_per_ohm_m_s": {"a": {"300 K": 110, "600 K": 140, "900 K": 170}, "c": {"300 K": 11, "600 K": 11, "900 K": 11}}, "undoped_carriers_of_each_sign_per_cm3": {"300 K": 1.7e+20, "600 K": 2.3e+20, "900 K": 3.2e+20}, "fermi_level_below_the_valence_band_top_eV": {"300 K": [0.11, 0.11, 0.13, 0.3], "600 K": [0.11, 0.11, 0.13, 0.29], "900 K": [0.11, 0.11, 0.13, 0.28]}, "conductivity_mass_in_electron_masses": {"300 K": [0.077, 0.078, 0.082, 0.17], "600 K": [0.097, 0.097, 0.1, 0.18], "900 K": [0.13, 0.13, 0.13, 0.2]}, "seebeck_mass_in_electron_masses": {"300 K": [0.81, 0.8, 0.75, 0.63], "600 K": [0.79, 0.78, 0.77, 0.7], "900 K": [0.79, 0.79, 0.78, 0.7]}, "highest_power_factor_over_relaxation_time_1e10_W_per_m_K2_s": {"300 K": 14, "600 K": 25, "900 K": 24}, "doping_at_that_power_factor_per_cm3": {"300 K": 3e+20, "600 K": 6e+20, "900 K": 1e+21}, "seebeck_coefficient_at_that_power_factor_microvolt_per_K": {"300 K": 35, "600 K": 43, "900 K": 39}, "overlap_of_these_bands_eV": 0.19}, "ground_state": {"method": "r²SCAN+rVV10", "program": "dft", "energy_above_hull_meV_per_atom": 1, "magnetic_order": "none"}, "notes_on_the_results": {"notes": ["The bands are r²SCAN's, corrected by a fit to HSE06's own levels at 48 k-points. Near the edges the fit misses a point that is left out of it by about 20 meV, on average.", "The bands have an overlap of 0.19 eV, against an overlap of 0.12 eV in r²SCAN with spin–orbit coupling. A narrow gap or an overlap can change much with the method, and these results with it.", "Within 0.3 eV of their top, the valence bands have maxima at a point near k = (0.19, 0.19, 0.12) (4 valleys), at a point near k = (0.25, 0.14, 0.13) (16 valleys, 0.02 eV lower), at a point near k = (0.25, 0.14, 0.37) (16 valleys, 0.03 eV lower), at Γ (one valley, 0.11 eV lower) and further off at other points. Here k is in the reciprocal axes of the conventional cell. Valleys with a barrier of under 15 meV between them count as one.", "If the real crystal has a gap, even HSE06 may leave it too narrow or closed, since the structure was relaxed without one, which can move the bonds that set it.", "The undoped crystal's own electrons and holes change the coefficient by 10 μV/K or more up to 10²⁰ per cm³ at 300 K, up to 10²⁰ at 600 K and up to 10²¹ at 900 K, and the second set's often at heavier doping and lower temperature too. Those values, of which some even have their sign reversed, hang on the overlap, and on giving electrons and holes the same relaxation time.", "The undoped values hang on the overlap, and the coefficient above all on the assumption that electrons and holes have the same relaxation time.", "The values without an axis are for grains of all orientations side by side. It can conduct under 5% as well along c as it does at best, so the coefficient there is of little use, and a few carriers of the other sign can set it.", "The highest power factor is sought among the dopings of 10¹⁷ to 10²¹ per cm³ that give the coefficient the carriers' own sign, and leave the Fermi level within 0.5 eV of the overlap. At 900 K it is still rising at one of those limits. At 300, 600 and 900 K its coefficient is under 100 μV/K in size, so the carriers' own conduction of heat would leave a poor thermoelectric."]}, "run_times": {"this_property": ["r²SCAN single point, 2 runs (8 atoms): 8 s (49 k-points) and 21 s (512 k-points) on 4 vCPUs (AMD EPYC).", "r²SCAN single point with band energies, 2 runs (8 atoms, 243 k-points): 12 s (bands at 293 k-points) and 13 s (bands at 87 k-points) on 16 vCPUs (AMD EPYC).", "r²SCAN single point with band energies, 2 runs (8 atoms, 243 k-points): 15 s (bands at 10 k-points) and 22 s (bands at 62 k-points) on 4 vCPUs (AMD EPYC).", "r²SCAN+SOC single point with band energies, 9 runs (8 atoms, 243 k-points): from 12 s (bands at 6 k-points) to 53 s (bands at 128 k-points) on 16 vCPUs (AMD EPYC), summing to 4.7 min.", "Gaussian-process model of a hybrid's correction to the bands, 4 runs: 3 s each on 4 vCPUs (AMD EPYC), summing to 12 s.", "HSE06+SOC single point with band energies, 3 runs (8 atoms, 25 k-points, light settings): from 1.9 min (bands at 18 k-points) to 2.1 min (bands at 12 k-points) on 16 vCPUs (AMD EPYC), summing to 6.0 min.", "BoltzTraP2, band interpolation and Boltzmann transport (8 atoms, 8 bands, 598 irreducible k-points): 12 s on 4 vCPUs (AMD EPYC).", "BoltzTraP2, band interpolation and search for valleys (8 atoms, 8 bands, 598 irreducible k-points): 11 s on 4 vCPUs (AMD EPYC).", "Together these used 3.1 vCPU-hours."]}}